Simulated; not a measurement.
{"formula": "Pb2NbO2(SeO3)2Cl", "space_group": "P2_1", "property": "an insulator's gap by self-consistent GW, the same whatever the starting functional", "method": {"name": "QSGW, starting from the crystal as relaxed in r²SCAN", "program": "VASP 6.6.1; our DFT code", "as_run": ["QSGW, by VASP on top of our DFT code's G₀W₀, on the structure that r²SCAN relaxed in our DFT code, without spin–orbit coupling or phonons. Starting from HSE06, the levels and orbitals are iterated in both G and the screening."], "by_quantity": ["band gap, least direct gap: QSGW"], "in_general": "Quasiparticle self-consistent GW iterates the levels and orbitals until they reproduce themselves, so it doesn't depend on the starting functional. Its screening lacks the attraction between electrons and holes and is too weak, so its gaps were 0.55 eV wider than measured ones on average over 154 crystals (Großmann and colleagues, 2025). Spin–orbit coupling and phonons, which both narrow gaps, are left out. Our DFT code calculates the first step and VASP the further cycles. Our own scripts extrapolate the first step in plane waves and k-points, add the cycles' change, corrected for their coarse mesh, and interpolate onto denser bands."}, "notes": ["QSGW, by VASP on top of our DFT code's G₀W₀, on the structure that r²SCAN relaxed in our DFT code, without spin–orbit coupling or phonons. Starting from HSE06, the levels and orbitals are iterated in both G and the screening."], "values": {"band_gap_by_QSGW_in_eV": 5.0, "least_direct_gap_by_QSGW_in_eV": 5.21}, "structure": {"cell": {"a": 8.656, "b": 5.429, "c": 10.803, "beta": 112.31}, "sites": [["Pb", "2a", 0.1837, 0, 0.202], ["Pb", "2a", 0.3122, 0.4523, 0.5213], ["Nb", "2a", 0.342, 0.4465, 0.9302], ["Se", "2a", 0.1142, 0.9479, 0.7932], ["Se", "2a", 0.483, 0.4443, 0.2715], ["Cl", "2a", 0.1421, 0.9306, 0.4523], ["O", "2a", 0.0918, 0.3998, 0.2654], ["O", "2a", 0.1262, 0.2184, 0.8807], ["O", "2a", 0.1759, 0.7344, 0.923], ["O", "2a", 0.3185, 0.3815, 0.1267], ["O", "2a", 0.3289, 0.505, 0.7648], ["O", "2a", 0.421, 0.6967, 0.3339], ["O", "2a", 0.4383, 0.2198, 0.3672], ["O", "2a", 0.4695, 0.1415, 0.9637]], "relaxed_in": "r²SCAN", "starting_structure": "a measured one from the Crystallography Open Database"}, "notes_on_the_results": {"notes": ["Band gap by QSGW: 5.00 eV, indirect, from the zone-boundary point k = (0, 0.5, 0.5) to Γ. The least direct gap is 5.21 eV, at the zone-boundary point k = (0, 0, 0.5). Here k is in the reciprocal axes of the conventional cell.", "Between the two edge states HSE06 gives a gap of 3.60 eV, one step of GW from it gives 4.75 and QSGW gives 5.00.", "Spin–orbit coupling changes r²SCAN's gap by under 0.02 eV, which isn't included."], "on_the_method": {"caveats": ["The numerical error is about ±0.25 eV, its largest part from the last cycles' scatter."], "uncertainty_of_the_calculation": {"band gap": "0.25 eV"}}}, "run_times": {"this_calculation": ["Our DFT code, G₀W₀@HSE06 quasiparticle energies with their ground state (28 atoms, 4 k-points, 1,194 bands, 100 eV screening cutoff): 48 s on 16 vCPUs (AMD EPYC).", "Our DFT code, G₀W₀@HSE06 quasiparticle energies with their ground state (28 atoms, 16 k-points, 1,194 bands, 100 eV screening cutoff): 90 s on 60 vCPUs (AMD EPYC).", "Our DFT code, G₀W₀@r²SCAN quasiparticle energies with their ground state, 2 runs (28 atoms, 2 k-points): 22 s (1,194 bands, 100 eV screening cutoff) and 43 s (1,291 bands, 105 eV screening cutoff) on 4 vCPUs (AMD EPYC).", "Our DFT code, G₀W₀@r²SCAN quasiparticle energies with their ground state (28 atoms, 2 k-points, 2,404 bands, 165 eV screening cutoff): 66 s on 16 vCPUs (Intel Xeon).", "Our DFT code, G₀W₀@r²SCAN quasiparticle energies with their ground state (28 atoms, 2 k-points, 4,615 bands, 260 eV screening cutoff): 90 s on 60 vCPUs (AMD EPYC).", "Our DFT code, r²SCAN single point with band energies, 2 runs (28 atoms, 24 k-points): 16 s (bands at 3 k-points) and 17 s (bands at 2 k-points) on 4 vCPUs (AMD EPYC).", "Our DFT code, r²SCAN+SOC single point with band energies (28 atoms, 24 k-points, with a search for the band edges over many further k-points): 89 s on 16 vCPUs (Intel Xeon)."]}}